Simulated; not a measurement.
{"formula": "CsC2O2", "space_group": "C2/m", "property": "effective masses", "method": {"name": "r²SCAN without spin–orbit coupling or phonons, as the bare bands' conductivity masses, averaged over each edge's carriers at 300 K", "program": "The DFT code and BoltzTraP2 26.3.1"}, "notes": ["A carrier's mass is the harmonic mean over directions.", "The distance to the next band is the least at one k-point, among the states within 0.1 eV of the edge.", "Coordinates of k are in the reciprocal axes of the conventional cell.", "The remaining notes are on the crystal's structure and ground state.", "The gap in r²SCAN is typically 20 to 30% too narrow, by our tests."], "caution": "Some of these results are doubtful; see the notes after them.", "values": {"electron_mass_mₑ": 7.4, "electron_masses_by_direction_mₑ": {"at 6° from the normal to the ab plane": 5.9, "along b": 7.8, "at 6° from a": 9.2}, "electron_density_of_states_mass_mₑ": 9.8, "effective_density_of_conduction_states_at_300_K_per_cm3": 7.8e+20, "conduction_bottom_at": "zone-boundary point k = (1, 0, 0)", "distance_to_the_next_conduction_band_eV": 0.01, "hole_mass_mₑ": 6.2, "hole_masses_by_direction_mₑ": {"along b": 2.9, "at 4° from [10−1]": 12, "at 27° from the normal to the ab plane": 18}, "hole_density_of_states_mass_mₑ": 10, "effective_density_of_valence_states_at_300_K_per_cm3": 8.4e+20, "valence_top_at": "near k = (0.04, 0.42, −0.48)", "distance_to_the_next_valence_band_eV": 0.49}, "structure": {"cell": {"a": 11.116, "b": 7.018, "c": 4.836, "beta": 92.25}, "sites": [["Cs", "4i", 0.154, 0, 0.2977], ["C", "8j", 0.0476, 0.3948, 0.8975], ["O", "8j", 0.1045, 0.2672, 0.7779]], "relaxed_in": "r²SCAN", "starting_structure": "a calculated one from the Materials Project"}, "ground_state": {"method": "r²SCAN", "program": "dft", "energy_above_hull_meV_per_atom": 239, "magnetic_order": "none"}, "notes_on_the_results": {"on_the_method": {"known_error": "We have no test on bands as narrow as its electrons' and holes', whose masses depend strongly on the functional, and whose real carriers often hop as small polarons."}}, "run_times": {"this_property": ["r²SCAN single point with band energies, 3 runs (10 atoms, 48 k-points): from 6 s (bands at 28 k-points) to 11 s (bands at 86 k-points) on 4 vCPUs (AMD EPYC), summing to 24 s.", "r²SCAN single point with band energies, 3 runs (10 atoms, 48 k-points): from 8 s (bands at 295 k-points) to 11 s (bands at 320 k-points) on 16 vCPUs (AMD EPYC), summing to 27 s.", "BoltzTraP2, band interpolation and Boltzmann transport (10 atoms, 3 bands, 369 irreducible k-points): 5 s on 4 vCPUs (Intel Xeon).", "Together these used 9.1 vCPU-minutes."]}}